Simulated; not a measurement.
{"formula": "HfTiO4", "space_group": "P-1", "property": "point defect", "of": {"defect": "F on O's site", "site": ["O", "2i", 0.218, 0.0831, 0.8826]}, "method": {"name": "r²SCAN supercell at one k-point, searched from several starting structures in PBEsol, corrected for its size, and set against HSE06's band edges, with the energies of the states that are stable or nearly so from a larger supercell of 192 atoms", "program": "VASP 6.6.1, with our DFT code for the band edges and the permittivity, and pydefect 0.10.1 for the correction", "known_error": "Twenty donors' levels were 0.15 eV from measured ones on average, but the seven deeper than 0.1 eV were 0.4 off and the worst 1.4; formation energies were 0.5 eV off for Schottky and Frenkel pairs, nearly all in halides, and a like calculation of neutral oxygen vacancies was 0.8 eV off; those tests had no larger supercell."}, "notes": ["Only the nearest neighbours are listed, so longer bonds may be left out. An element's sites are numbered in the order in which the structure lists them. In such a compound of Ti, HSE06's gap may be too wide as well as too narrow, and the levels' depths err with it. The edges' error also passes into the formation energies of charged states, and of those with a shallow or localised carrier.", "The remaining notes are on the crystal's structure and ground state.", "In a wide-gap oxide of Ti, V, Nb, Ta, Mo or W, the gap in r²SCAN is typically 0 to 15% below the measured edge of absorption, by our tests."], "caution": "Some of these results are doubtful; see the notes after them.", "values": {"host_band_gap_eV": 4.92, "stable_charges": [1, 0], "transition_levels": [{"charges": "+1/0", "above_valence_band_eV": 3.91, "below_conduction_band_eV": 1.01}], "formation_energy_with_fermi_level_at_valence_band_top_eV": {"+1": -3.55, "0": 0.36}, "formation_energy_with_fermi_level_in_mid_gap_eV": -1.09, "growth_for_these_energies": {"favours_the_defect": "most", "chemical_potentials_from_elements_at_0_K_eV": {"F": -4.13, "O": -3.78}, "in_equilibrium_with": ["the phases into which the crystal would decompose, in its place", "solid TiO₂ from the Materials Project", "solid Ti₃O₅F (structure by analogy)"]}, "unpaired_electrons": {"+1": 0, "0": 1}, "capture_of_a_carrier": {"charge_before": 0, "captures": "hole", "zero_phonon_line_eV": 3.91, "relaxation_energy_eV": 0.59, "mean_phonon_energy_meV": 82, "huang_rhys_factor": 7.2, "classical_barrier_to_nonradiative_capture_eV": 4.63, "emission_peak_if_radiative_eV": 3.31, "emission_width_at_300_K_eV": 0.54}}, "structure": {"cell": {"a": 4.88, "b": 5.021, "c": 5.354, "alpha": 94.65, "beta": 92.22, "gamma": 94.22}, "sites": [["Hf", "2i", 0.0248, 0.2801, 0.2184], ["Ti", "2i", 0.473, 0.2427, 0.6911], ["O", "2i", 0.218, 0.0831, 0.8826], ["O", "2i", 0.2474, 0.5915, 0.0779], ["O", "2i", 0.2557, 0.524, 0.5628], ["O", "2i", 0.291, 0.0434, 0.3849]], "relaxed_in": "r²SCAN", "starting_structure": "an ordered model of a disordered alloy, made by putting other elements into a structure from the Materials Project or the Crystallography Open Database and relaxing it with the learned potential PET-OMat"}, "ground_state": {"method": "r²SCAN", "program": "our DFT code", "energy_above_hull_meV_per_atom": 16, "magnetic_order": "none"}, "notes_on_the_results": {"notes": ["Charges from +1 to −1 were calculated, in a supercell of 96 atoms whose images lie 10.7 Å apart. There, at one mean-value k-point, away from Γ, VASP relaxed 35 defect structures with PBEsol, and then, with r²SCAN, the best at each charge that the defect held. A relaxation stops, often at its first step in the second functional, once it is predicted to gain under 4 meV more in the first or 8 meV in the second, and that gain is counted. One that runs out of steps may have up to 50 meV left. The size correction (after Kumagai and Oba) uses a static permittivity of 18 to 30 by axis. Each of three sites of O had its own search through the charges. The numbers here are for the site O1, on which the defect costs least in r²SCAN, to within 0.05 eV, at a charge of 0. Of the four sites that O has, only three were calculated.", "Aligned by the mean electrostatic potential, HSE06's valence-band top lies 0.67 eV below r²SCAN's, and its conduction-band bottom 0.63 eV above r²SCAN's, whose gap is 3.61 eV with the supercell's settings. These values leave out spin–orbit coupling, which hardly changes the ground state's gap. Unless it is said below, a deep level stays put while those edges move, so its depth changes by that edge's shift.", "With r²SCAN, VASP also relaxed the states that are stable or nearly so in a larger supercell, of 192 atoms whose images lie 13.5 Å apart, and corrected them likewise. That changed their energies by +0.01 eV at +1 and −0.01 eV at 0. The results include those changes, while the structures, the relaxation that follows a capture and any other state's energy are the first cell's. Counting from the valence-band top, the first cell alone gave (+1/0) at 3.93 eV.", "At a charge of +1, it has 1 Ti at 2.07 Å and 2 Hf at 2.18 to 2.43 Å, where O had 1 Ti at 1.82 Å and 2 Hf at 2.12 to 2.25 Å. At a charge of 0, with one unpaired electron and 64% of the atoms' spin on one Ti, it has 1 Ti at 2.10 Å and 2 Hf at 2.14 to 2.36 Å, where O had 1 Ti at 1.82 Å and 2 Hf at 2.12 to 2.25 Å.", "These energies put the crystal 16 meV per atom above its competing phases of other formulas, which is within the functional's error, so it is taken as level with them, which narrows the chemical potentials' range or fixes them.", "At a charge of 0 the defect can capture a hole from the valence-band top, which frees 3.91 eV. The atoms then move, by 1.3 amu^½ Å in mass-weighted distance, and give 0.59 eV to phonons, so the emission peaks at 3.31 eV. Of that relaxation, 0.26 eV is the correction for the cell's size, mostly for the ions' polarisation beyond it. The motion and its forces are only those within the cell. By the forces that set off that motion, the phonons' mean energy is 82 meV, and so the Huang–Rhys factor is 7.2. That makes the band 0.52 eV wide at half its height in the cold, and 0.54 eV at 300 K. The two states' parabolas cross 4.6 eV up, which is the classical barrier to capture without light. Any error in HSE06's gap passes into these energies. Stiff modes rule the phonons' mean energy, so the Huang–Rhys factor is a lower bound. The hole is taken from its band's edge, though by this method it first traps itself in this crystal, by 0.48 eV, which would lower the zero-phonon line by as much. In our tests in GaN, this method's emission peaks were 0.15 to 0.9 eV too low.", "At a charge of −1 the extra electrons spread widely from each of the search's usual starting structures that settled in PBEsol, whose conduction band lies too low. A DX centre isn't ruled out.", "The levels on the other sites are only for information, and are from r²SCAN's energies in the first supercell, counted from HSE06's valence-band top. On O4 it costs 0.10 eV more in mid-gap, and has (+1/0) at 4.07 eV. On O3 it costs 0.15 eV more in mid-gap, and has (+1/0) at 4.02 eV.", "F₂ and O₂ are taken as no richer than at 1000 K and 1 bar, and all else is at 0 K. With the Fermi level less than 3.55 eV above the valence-band top its energy is below zero, so it would form until it had pushed the Fermi level back."]}, "run_times": {"this_property": ["Our DFT code, r²SCAN single point (12 atoms, 80 k-points): 9 s on 4 vCPUs (Intel Xeon 6975P-C).", "Our DFT code, HSE06 single point with band energies (12 atoms, 48 k-points, bands at 8 k-points): 93 s on 16 vCPUs (AMD EPYC).", "Our DFT code, r²SCAN single point with band energies (12 atoms, 160 k-points, bands at 4 k-points): 17 s on 4 vCPUs (Intel Xeon 6975P-C).", "Our DFT code, r²SCAN DFPT Γ-point phonons, permittivity and Born charges with their ground state (12 atoms, 80 k-points, further k-points of its own for the field's response): 1.7 min on 4 vCPUs (Intel Xeon Platinum 8488C).", "pydefect, finite-size charge corrections, 41 runs: 2 to 4 s each on 4 vCPUs, summing to 86 s.", "Its runs, timed or not, include those on the perfect crystal, and any on an element, but not those behind its hull of competing phases."]}}